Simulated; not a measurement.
{"formula": "MnSn2", "space_group": "I4/mcm", "property": "relaxed structure and ground state", "method": {"name": "BLYP", "program": "dft", "in_general": "The crystal is relaxed with density functional theory in a plane-wave PAW code, using BLYP, a GGA functional, with spin. DFT starts from a learned potential's guess (PET-MAD or PET-OMat) where that lies near the starting structure, and from the starting structure too where the guess goes far. A few collinear magnetic orders are tried wherever a moment survives, and the relaxation keeps the starting symmetry unless such an order lowers it. All this is at 0 K, for perfectly ordered crystals, without zero-point energy, spin–orbit coupling, a Hubbard U or long-range dispersion forces."}, "caution": "Some of these results are doubtful; see the notes after them.", "structure": {"cell": {"a": 6.88, "c": 5.676}, "sites": [["Mn", "4a", 0, 0, 0.25], ["Sn", "8h", 0.1688, 0.6688, 0]], "relaxed_in": "BLYP", "starting_structure": "a measured one from the Crystallography Open Database", "before_relaxation": {"space_group": "I4/mcm", "cell": {"a": 6.644, "c": 5.421}, "sites": [["Mn", "4a", 0, 0, 0.25], ["Sn", "8h", 0.1614, 0.6614, 0]]}}, "values": {"volume_Å3_per_atom": 22.39, "density_g_per_cm3": 7.23, "formation_energy_eV_per_atom": 0.235, "band_gap_eV": 0.0, "magnetic_order": "antiferromagnetic", "net_spin_moment_μB_per_formula_unit": 0.0, "largest_atomic_spin_moment_μB": 3.11}, "measured": ["Measured at 157 K: a = 6.644 Å and c = 5.421 Å (Dong and DiSalvo, Acta Crystallographica E, 2005; COD 2207460). The relaxed volume is 12.3% larger. In the measured cell, the relaxed fractional coordinates put every atom within 0.07 Å of its measured place."], "notes_on_the_results": {"notes": ["Relaxed MnSn₂: space group I4/mcm, 6 atoms in the primitive cell, 22.39 Å³ per atom, 7.23 g/cm³", "Neighbours: Mn has 2 Mn at 2.84 Å and 8 Sn at 2.92 Å. Sn has 4 Mn at 2.92 Å and 11 Sn at 3.25 to 3.67 Å.", "Formation energy: 0.235 eV per atom, from α-Mn (space group I-43m, taken as ferrimagnetic, unlike the real metal) and grey Sn (space group Fd-3m).", "Magnetism: antiferromagnetic, with no net moment. Spins are opposed in half of the Mn–Mn pairs at 2.84 Å. The moments within atomic spheres, whose radii are about 0.4 of each atom's shortest bond and so grow with it, are Mn ±3.11 μB.", "This is the lowest state found from ten collinear starts. On the structure relaxed from parallel spins, rougher runs with fewer k-points give the states these energies in meV per Mn, by the share of Mn–Mn pairs that are opposed: this order (half at 2.79 Å and all at 4.88 Å), −20; none at 2.79 Å and half at 4.88 Å, −19.6; parallel, 0; all at 2.79 Å and all at 4.88 Å, +25. With each relaxed and with the full k-points, this state lies 30 meV per Mn below parallel spins. The list leaves out further states, from +29 up.", "This order shifts atoms by up to 0.08 Å, which is averaged out in the structure above.", "Band gap (BLYP): none, so it is a metal. The density of states at the Fermi level, averaged over about 0.1 eV, is 0.56 per eV per atom."]}, "run_times": {"this_calculation": ["BLYP single point, 12 runs: from 7 s (6 atoms, 256 k-points, light settings) to 39 s (24 atoms, 64 k-points, spin-polarised, light settings) on 4 vCPUs (AMD EPYC), summing to 3.4 min.", "BLYP single point, 3 runs (spin-polarised): from 7 s (12 atoms, 128 k-points, light settings) to 15 s (12 atoms, 384 k-points) on 16 vCPUs, summing to 34 s.", "BLYP relaxation, 2 runs (6 atoms, 7×7×7 k-mesh, spin-polarised): 8 s (2 steps) and 26 s (7 steps) on 4 vCPUs (AMD EPYC).", "BLYP relaxation, 3 runs (spin-polarised): from 11 s (6 atoms, 9×9×9 k-mesh, 4 steps) to 14 s (24 atoms, 72 k-points, 6 steps) on 16 vCPUs, summing to 38 s.", "BLYP single point with band energies (24 atoms, 192 k-points, bands at 63 k-points, spin-polarised): 73 s on 16 vCPUs (Intel Xeon).", "Together these used 55 vCPU-minutes."]}}